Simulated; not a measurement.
{"formula": "KLiCrO4", "space_group": "Pna2_1", "property": "orbital make-up of the electronic states", "method": {"name": "r²SCAN, with Löwdin's projections of the states", "program": "our DFT code", "known_error": "In our tests on 61 crystals, our DFT code and VASP agreed within 0.05 eV on a centre and 1 point on a share nine times in ten, but another choice of orbitals often changes a share by 10 to 60% of itself, and typically moves a centre by 0.1 eV, or by 0.3 for an early metal's d and 0.7 for a metal's p."}, "notes": ["Our DFT code projects the states on free atoms' orbitals, made orthogonal by Löwdin's method, and our own script averages over energy, so counts and shares are approximate.", "A shell's centre is the mean energy of the middle 80% of its filled states, over all its element's atoms, and its marks are the means around their 10% and 90% points. Its count includes its share of the bonds, so a formally empty shell has one too.", "What a shell has below the lowest energy that is counted, as in the 2s bands of N, O and F, is left out, so its count can be short.", "Energies are from the valence-band top, and states are counted down to −12 eV, or −17 for K 3p. A shell may have gaps between its marks, so its centre is a mean and needn't be a level. Weight in a distant band can pull a mark far out, and the centre too.", "The shares of the highest filled and the lowest empty state are means over any states that are degenerate with them. Those within 0.3 eV can differ, since a flatter band nearby can outweigh that state.", "The rest of the states lies in shells that aren't named, such as most elements' outer s, or in no orbital, as between the atoms. Most metals' empty p shells aren't projected on, so their neighbours' counts and shares take in part of that weight.", "The remaining notes are on the crystal's structure and ground state.", "In a chromate or an alkali metal's vanadate, the gap in r²SCAN can be too wide, as four were by 15 to 23% in our tests."], "values": {"filled_shells": {"K 3p": {"electrons_per_atom": 6.0, "centre_eV": -10.81, "lower_mark_eV": -10.9, "upper_mark_eV": -10.7}, "Cr 3d": {"electrons_per_atom": 3.9, "centre_eV": -3.42, "lower_mark_eV": -3.9, "upper_mark_eV": -3.0}, "O 2p": {"electrons_per_atom": 4.8, "centre_eV": -1.81, "lower_mark_eV": -3.6, "upper_mark_eV": -0.2}}, "shares_within_0.3_eV_of_the_valence_band_top_percent": {"O 2p": 99, "the rest": 1}, "shares_within_0.3_eV_of_the_conduction_band_bottom_percent": {"Cr 3d": 54, "O 2p": 39, "the rest": 7}, "shares_of_the_highest_filled_state_percent": {"O 2p": 99, "the rest": 1}, "shares_of_the_lowest_empty_state_percent": {"Cr 3d": 54, "O 2p": 37, "the rest": 10}}, "structure": {"cell": {"a": 8.316, "b": 19.302, "c": 5.159}, "sites": [["K", "4a", 0.0213, 0.2356, 0], ["K", "4a", 0.1777, 0.5504, 0.5276], ["Li", "4a", 0.0029, 0.0566, 0.5439], ["Li", "4a", 0.193, 0.3444, 0.5428], ["Cr", "4a", 0.2026, 0.6768, 0.0438], ["Cr", "4a", 0.2171, 0.927, 0.5384], ["O", "4a", 0.0284, 0.6494, 0.1524], ["O", "4a", 0.0535, 0.9612, 0.6726], ["O", "4a", 0.1343, 0.4796, 0.0847], ["O", "4a", 0.1539, 0.1253, 0.6508], ["O", "4a", 0.1914, 0.9185, 0.2215], ["O", "4a", 0.2033, 0.6781, 0.7285], ["O", "4a", 0.2333, 0.7556, 0.1544], ["O", "4a", 0.2446, 0.352, 0.1712]], "relaxed_in": "r²SCAN", "starting_structure": "a measured one from the Crystallography Open Database"}, "ground_state": {"method": "r²SCAN", "program": "our DFT code", "energy_above_hull_meV_per_atom": 0, "magnetic_order": "none"}, "notes_on_the_results": {"notes": ["The highest energy at which K 3p holds most of the states is −10.71 eV, and the next band begins 6.60 eV above that."]}, "run_times": {"this_property": ["Our DFT code, r²SCAN single point with density of states (56 atoms, 45 k-points, 231-point k-mesh for the density of states): 4.2 min on 16 vCPUs (AMD EPYC)."]}}